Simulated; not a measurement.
{"formula": "K2WSe4", "space_group": "Pnma", "property": "spin–orbit splittings at the band edges", "method": {"name": "r²SCAN with spin–orbit coupling", "program": "dft", "known_error": "In our tests on 11 semiconductors with no atom heavier than tellurium, r²SCAN's split-off energies were typically 5% under the measured ones (in Carrier and Wei, arXiv:cond-mat/0403409), while its gaps are usually too narrow, and its spin splittings have had only one test against measurement (Sakano et al., arXiv:1205.3005)."}, "notes": ["The bands, and so the gap, were made self-consistent with spin–orbit coupling, with no atom moved.", "The crystal has an inversion, which with time reversal keeps every level twofold, so no band's spins are split.", "The remaining notes are on the crystal's structure and ground state.", "The gap in r²SCAN+rVV10 is typically 20 to 30% too narrow, by our tests."], "structure": {"cell": {"a": 9.687, "b": 7.112, "c": 12.518}, "sites": [["K", "4c", 0.0516, 0.25, 0.1553], ["K", "4c", 0.3402, 0.25, 0.8828], ["W", "4c", 0.2506, 0.25, 0.5655], ["Se", "4c", 0.2213, 0.25, 0.3818], ["Se", "4c", 0.4839, 0.25, 0.6128], ["Se", "8d", 0.142, 0.5102, 0.6361]], "relaxed_in": "r²SCAN+rVV10", "starting_structure": "a measured one from the Crystallography Open Database"}, "values": {"r²SCAN_gap_without_the_coupling_eV": 1.39, "r²SCAN_gap_with_the_coupling_eV": 1.36, "valence_top_at": "Γ", "conduction_bottom_at": "Γ", "valence_spin_splitting_meV": 0, "valence_spin_splitting_coefficient_α_eV_Å": 0, "conduction_spin_splitting_meV": 0, "conduction_spin_splitting_coefficient_α_eV_Å": 0}, "ground_state": {"method": "r²SCAN+rVV10", "program": "dft", "energy_above_hull_meV_per_atom": 0, "magnetic_order": "none"}, "notes_on_the_results": {"notes": ["Without the coupling, neither edge is a threefold level that lies clear of the other bands, so no split-off energy is given."]}, "run_times": {"this_property": ["r²SCAN single point, 2 runs (28 atoms): 17 s (12 k-points) and 1.8 min (54 k-points) on 4 vCPUs (Intel Xeon).", "r²SCAN single point with band energies (28 atoms, 12 k-points, bands at 47 k-points): 3 s on one H100 GPU.", "r²SCAN single point with band energies (28 atoms, 12 k-points, bands at 4 k-points): 9 s on 16 vCPUs (AMD EPYC).", "r²SCAN+SOC single point with band energies (28 atoms, 12 k-points, with a search for the band edges over many further k-points): 1.9 min on 16 vCPUs (Intel Xeon).", "Together these used 42 vCPU-minutes and 3 s of an H100."]}}